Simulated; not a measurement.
{"formula": "CeSeCl", "space_group": "P2_1/c", "property": "Bader charges", "method": {"name": "r²SCAN+rVV10, with Bader's analysis of the density", "program": "our DFT code", "known_error": "In our tests on over 100 crystals, our DFT code's and VASP's mean charges of an element differed by 0.01 e in the median, and by about 0.3 e at most, in perchlorates, where our DFT code's match a calculation with all the electrons."}, "notes": ["A Bader charge is not an oxidation state: in a salt it's usually smaller, and in an alloy it also counts how the atoms share the space.", "Our own script averages the atoms' charges, and gives any maximum of the density on a bond between two like atoms of a non-metal or metalloid to those atoms.", "The remaining notes are on the crystal's structure and ground state.", "r²SCAN leaves the 4f electron of trivalent Ce at the Fermi level, which can make an insulator a metal. A partly filled 4f shell has several states in r²SCAN, and a calculation can end in one that is up to 0.1 eV per atom above the lowest.", "r²SCAN+rVV10 can choose the wrong magnetic order, or give one to a crystal that really has none."], "caution": "The crystal's structure or ground state is in some doubt; see the notes after the results.", "values": {"mean_charges_e": {"Ce": 1.91, "Se": -1.15, "Cl": -0.75}, "mean_basin_volumes_Å3": {"Ce": 20.9, "Se": 35.1, "Cl": 32.0}}, "structure": {"cell": {"a": 7.021, "b": 7.069, "c": 7.304, "beta": 101.97}, "sites": [["Ce", "4e", 0.1998, 0.0488, 0.2947], ["Se", "4e", 0.0699, 0.7462, 0.5143], ["Cl", "4e", 0.4466, 0.186, 0.643]], "relaxed_in": "r²SCAN+rVV10", "starting_structure": "a calculated one, made by putting other elements into a structure from the Materials Project or the Crystallography Open Database and relaxing it with the learned potential PET-OMat"}, "ground_state": {"method": "r²SCAN+rVV10", "program": "our DFT code", "energy_above_hull_meV_per_atom": 50, "magnetic_order": "ferromagnetic", "kind_of_order_is_decided_in_this_method": false}, "notes_on_the_results": {"notes": ["The remaining notes are on the crystal's structure and ground state.", "The crystal lies 50 meV per atom above another structure of this formula, one built by analogy with a form of LaSeCl, in space group Pnma.", "The magnetic order is undecided, since the lowest states are too close to rank with confidence.", "Beside the open 4f shell of trivalent Ce, the gap in r²SCAN+rVV10 usually opens at the 4f levels, and one of this size was typically a third of HSE06's in our tests."]}, "run_times": {"this_property": ["Our DFT code, r²SCAN+rVV10 single point with Bader charges, with its SCF unconverged (12 atoms, 120 k-points, spin-polarised): 5.3 min on 16 vCPUs (Intel Xeon).", "Our DFT code, r²SCAN+rVV10 single point with Bader charges (12 atoms, 120 k-points, spin-polarised): 5.6 min on 16 vCPUs (AMD EPYC).", "Together these used 2.9 vCPU-hours."]}}